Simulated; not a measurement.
{"material": "amorphous SiO₂/largely crystalline HfO₂ with an oxide layer of 75% Pb and 25% Sm", "family": "dipole layers between amorphous silica and largely crystalline hafnia", "design": {"dopant": "Pb", "codopant": "Sm", "share": 25}, "added_cations_1e14_per_cm2": {"Pb": 5.44, "Sm": 1.81}, "method": "Learned potentials made this structure. NEP89 quenched the two films, and PET-MAD relaxed them, and then, with every mass set to 25 u, melted the middle of the stack at 5000 K, held it at 3200 K for 4.5 ps, cooled it to 1400 K in 9 ps and then to 100 K, and relaxed it. r²SCAN in our DFT code at 500 eV (PAW, Γ point, dipole correction) then relaxed it for up to 12 steps, towards 0.12 eV/Å. Atoms tagged 0 stayed where the potentials put them, and those tagged 2 moved as one body. The undoped stacks' and crystalline oxides' values were calculated beforehand in our DFT code, with the same PAW files. A threshold shift is the vacuum step of a blank, which is the same stack with a layer of HfO₂, less this stack's. The learned potential is poor for open 4f shells, so it melted Y in place of Sm, and only the DFT relaxation tells the two apart. There Sm is trivalent, with its 4f electrons held in the core, so their levels are left out of the gap.", "check_against_measurements": "This method missed its check: for six elements, differences between mean shifts were 0.32 V off, where 0.25 was allowed and predicting no change gives 0.44. That supports a large change's direction, and not its size. The other quantities are unchecked. No measured shift was compared for Pb. No measured shift was compared for Sm.", "limits": "There is no silicon channel, gate metal or fixed charge, and the layer was put at the interface by hand. The potentials have no explicit long-range electrostatics. PET-MAD's energies favour large dipoles more than r²SCAN's do, so it probably exaggerates differences between layers. The slab's free faces can set its gap. The melt's height is fixed by an assumed volume for each oxide, which the added thickness mostly repeats.", "note": "This is one small glass. Its step scatters from glass to glass by 0.6 to 1.2 V, depending on the layer, so only the mean of many is a prediction. A state's shares are as our DFT code divides it among the atoms, and another division would give other shares.", "caution": "Some of these results are doubtful; see the notes after them.", "zero_of_the_shifts": "The blank only adds HfO₂ to HfO₂, which should shift nothing, yet its vacuum step lies 0.26 ± 0.05 V from that of the stack with no layer, for an unknown cause. So the zero of these shifts is unsure by about that much, and those from the blank were mostly more negative than the measured ones.", "threshold_shift_of_all_cells_V": {"mean": -0.701, "standard_error": 0.072, "cells": 126, "mean_from_the_stack_with_no_layer": -0.436}, "r2SCAN": {"vacuum_step_hafnia_less_silica_eV": 0.307, "slab_gap_eV": 2.613, "highest_filled_state_shares": {"O": 0.69, "Si": 0.01, "Hf": 0.02, "Pb": 0.27, "Sm": 0.01}, "lowest_empty_state_shares": {"O": 0.38, "Si": 0.02, "Hf": 0.01, "Pb": 0.55, "Sm": 0.04}, "threshold_shift_V": -1.856, "largest_force_left_eV_per_angstrom": 0.09, "dopants": {"Pb": {"effective_coordination_number": 3.37, "oxygen_bond_angstrom": 2.335, "share_of_its_oxygens_on_Si": 0.36, "share_of_its_oxygens_on_Hf": 0.57}, "Sm": {"effective_coordination_number": 6.18, "oxygen_bond_angstrom": 2.355, "share_of_its_oxygens_on_Si": 0.17, "share_of_its_oxygens_on_Hf": 0.75}}, "Si_O_Si_bridges": 44, "oxygens_on_one_Si": 8, "O_O_bonds": 0}, "structure_from_the_learned_potentials": {"cell_angstrom": [10.5, 10.5, 30.0], "elements": "O O Si O O O O O O O Si O O O Si Si O O Si Si O O Si Si O O Si O Si Si O Si Si Si Si Si O Si Si O Si O Si O O O O O Si O O O O O O Si O O O O O O O Si O O Si O O O O O Hf O O Hf O O O O O Hf Hf Hf O Hf O O O O Hf O O O Hf O O Hf Hf O O O O O O O Hf O O O Hf Hf Hf O O O O O O O O Hf O O O Hf Hf Hf O Hf O Hf O O Hf O O O O Hf Hf Hf O O O Pb Pb O O O Pb O Pb Sm Pb Pb O O Sm O O", "tags": "01011101001011010000100101111100011100000000010100001111011111011111100021121221221111222221221111221121121221112112212122112112122221121122122111111111111111111", "positions_angstrom": [[8.918, 8.432, 8.571], [1.613, 7.03, 10.751], [9.775, 1.052, 7.337], [7.841, 10.031, 10.363], [9.797, 8.263, 11.116], [5.586, 0.494, 11.311], [4.837, 8.443, 8.169], [8.188, 6.414, 17.178], [6.283, 1.078, 8.785], [0.777, 1.049, 6.75], [4.28, 5.949, 13.221], [5.702, 6.305, 5.741], [1.02, 9.966, 10.501], [5.016, 6.655, 10.177], [7.134, 6.383, 6.613], [0.903, 8.48, 11.241], [3.78, 4.45, 5.486], [2.109, 9.531, 5.625], [1.842, 8.138, 6.467], [5.511, 2.351, 8.139], [3.355, 7.085, 13.905], [2.535, 3.349, 7.44], [4.111, 5.93, 6.136], [7.971, 3.75, 10.594], [6.579, 3.515, 7.916], [6.567, 8.295, 16.056], [0.631, 1.012, 10.089], [3.383, 5.369, 11.985], [6.734, 7.126, 17.106], [8.499, 8.546, 10.151], [4.159, 5.885, 7.76], [8.142, 3.76, 7.639], [2.794, 3.078, 9.009], [3.022, 8.616, 13.52], [2.083, 5.453, 11.012], [10.47, 3.337, 12.163], [8.94, 2.442, 7.038], [2.239, 0.499, 6.323], [9.228, 8.556, 6.98], [8.087, 7.658, 6.211], [5.133, 6.892, 8.604], [8.111, 5.044, 6.614], [3.501, 2.99, 6.175], [4.367, 2.756, 9.208], [4.866, 2.257, 6.665], [0.153, 1.924, 11.36], [2.849, 6.98, 5.818], [6.797, 4.827, 10.872], [3.508, 9.333, 8.498], [3.264, 0.193, 7.604], [6.653, 6.576, 8.155], [2.259, 8.384, 8.036], [7.443, 7.446, 10.742], [0.944, 4.635, 11.856], [3.043, 9.425, 14.915], [4.066, 10.419, 11.515], [0.204, 7.961, 6.523], [2.383, 4.498, 9.74], [7.464, 2.214, 10.732], [5.726, 6.416, 12.64], [4.156, 9.074, 12.457], [3.166, 0.967, 12.344], [8.663, 4.085, 9.15], [6.811, 0.788, 10.297], [3.62, 9.828, 10.037], [9.009, 3.925, 11.815], [6.313, 6.355, 11.122], [1.903, 1.836, 9.522], [0.231, 3.061, 13.733], [9.102, 10.183, 6.728], [2.8, 1.732, 5.392], [9.939, 0.973, 8.957], [10.303, 8.011, 24.181], [6.771, 2.472, 18.744], [10.129, 2.459, 18.796], [6.802, 2.763, 24.183], [4.84, 0.065, 17.126], [1.556, 4.056, 24.555], [3.303, 1.288, 22.794], [2.881, 2.836, 15.24], [10.301, 9.262, 22.597], [3.303, 2.762, 24.181], [5.07, 1.112, 19.1], [1.537, 6.567, 18.998], [3.621, 7.888, 18.76], [8.62, 6.347, 19.234], [8.553, 1.617, 24.608], [3.303, 6.539, 22.796], [6.804, 6.538, 22.795], [8.551, 9.306, 24.555], [8.553, 5.426, 23.082], [5.024, 2.6, 20.619], [10.304, 6.54, 22.792], [1.552, 1.615, 24.606], [10.283, 9.043, 20.501], [6.809, 5.186, 19.208], [8.3, 1.004, 17.041], [10.341, 3.777, 20.41], [3.303, 8.012, 24.182], [5.052, 1.616, 24.607], [8.679, 5.128, 20.927], [6.796, 10.426, 19.08], [10.302, 1.289, 22.795], [1.493, 10.358, 20.923], [4.375, 4.835, 14.378], [5.053, 6.866, 24.607], [3.196, 9.293, 17.124], [6.802, 9.261, 22.599], [10.302, 4.013, 22.601], [1.609, 7.874, 20.506], [6.802, 9.029, 20.502], [8.528, 1.142, 19.166], [6.804, 8.011, 24.182], [1.614, 5.195, 20.862], [8.581, 10.383, 20.943], [5.049, 4.057, 24.556], [8.549, 4.058, 24.557], [10.21, 7.696, 18.858], [6.803, 1.289, 22.795], [3.601, 2.599, 18.492], [8.555, 6.865, 24.608], [5.053, 0.176, 23.082], [10.396, 5.212, 18.898], [5.017, 10.425, 20.903], [3.302, 4.012, 22.597], [3.287, 3.805, 20.401], [6.793, 3.681, 20.514], [1.552, 0.176, 23.08], [5.102, 7.863, 20.794], [5.052, 5.426, 23.083], [5.052, 9.306, 24.556], [8.551, 0.177, 23.082], [6.802, 4.011, 22.599], [3.307, 5.231, 18.781], [3.334, 9.054, 20.528], [1.551, 9.306, 24.553], [3.289, 10.384, 19.007], [8.51, 2.604, 20.68], [3.303, 9.26, 22.598], [10.303, 2.762, 24.183], [5.049, 6.427, 19.324], [1.552, 5.426, 23.083], [1.552, 6.866, 24.607], [4.93, 5.153, 20.937], [6.683, 7.704, 18.726], [4.932, 2.681, 13.907], [10.319, 8.92, 16.898], [5.427, 6.092, 17.17], [10.135, 10.278, 18.892], [1.62, 2.686, 20.528], [1.731, 0.938, 14.394], [8.484, 7.85, 20.644], [6.604, 10.484, 15.781], [1.453, 1.178, 18.94], [7.927, 3.206, 16.774], [1.552, 4.531, 14.711], [5.831, 2.913, 15.966], [1.651, 0.01, 16.945], [4.286, 4.044, 16.871], [1.532, 8.698, 12.755], [1.732, 7.646, 17.184]]}, "structure_after_r2SCAN": {"cell_angstrom": [10.5, 10.5, 30.0], "elements": "O O Si O O O O O O O Si O O O Si Si O O Si Si O O Si Si O O Si O Si Si O Si Si Si Si Si O Si Si O Si O Si O O O O O Si O O O O O O Si O O O O O O O Si O O Si O O O O O Hf O O Hf O O O O O Hf Hf Hf O Hf O O O O Hf O O O Hf O O Hf Hf O O O O O O O Hf O O O Hf Hf Hf O O O O O O O O Hf O O O Hf Hf Hf O Hf O Hf O O Hf O O O O Hf Hf Hf O O O Pb Pb O O O Pb O Pb Sm Pb Pb O O Sm O O", "tags": "01011101001011010000100101111100011100000000010100001111011111011111100021121221221111222221221111221121121221112112212122112112122221121122122111111111111111111", "positions_angstrom": [[8.918, 8.432, 8.571], [1.536, 6.978, 10.673], [9.775, 1.052, 7.337], [7.867, 10.044, 10.34], [9.772, 8.258, 11.102], [5.616, 0.452, 11.286], [4.837, 8.443, 8.169], [8.043, 6.349, 16.732], [6.283, 1.078, 8.785], [0.777, 1.049, 6.75], [4.247, 5.926, 13.167], [5.702, 6.305, 5.741], [1.003, 9.942, 10.431], [5.015, 6.664, 10.169], [7.134, 6.383, 6.613], [0.879, 8.45, 11.166], [3.78, 4.45, 5.486], [2.109, 9.531, 5.625], [1.842, 8.138, 6.467], [5.511, 2.351, 8.139], [3.312, 7.057, 13.829], [2.535, 3.349, 7.44], [4.111, 5.93, 6.136], [7.962, 3.763, 10.588], [6.579, 3.515, 7.916], [6.386, 8.227, 15.64], [0.638, 1.006, 10.083], [3.408, 5.414, 11.861], [6.581, 7.055, 16.678], [8.482, 8.545, 10.147], [4.159, 5.885, 7.76], [8.142, 3.76, 7.639], [2.794, 3.078, 9.009], [3.03, 8.57, 13.365], [2.055, 5.43, 10.986], [10.448, 3.316, 12.175], [8.94, 2.442, 7.038], [2.239, 0.499, 6.323], [9.228, 8.556, 6.98], [8.087, 7.658, 6.211], [5.133, 6.892, 8.604], [8.111, 5.044, 6.614], [3.501, 2.99, 6.175], [4.367, 2.756, 9.208], [4.866, 2.257, 6.665], [0.15, 1.911, 11.353], [2.849, 6.98, 5.818], [6.782, 4.832, 10.848], [3.508, 9.333, 8.498], [3.264, 0.193, 7.604], [6.653, 6.576, 8.155], [2.259, 8.384, 8.036], [7.418, 7.459, 10.734], [1.005, 4.563, 11.903], [3.091, 9.463, 14.677], [4.1, 10.366, 11.468], [0.204, 7.961, 6.523], [2.333, 4.481, 9.705], [7.462, 2.223, 10.734], [5.718, 6.394, 12.638], [4.182, 8.961, 12.3], [3.192, 0.899, 12.269], [8.663, 4.085, 9.15], [6.833, 0.791, 10.29], [3.609, 9.84, 10.0], [9.032, 3.967, 11.764], [6.299, 6.357, 11.127], [1.909, 1.826, 9.506], [0.076, 3.046, 13.747], [9.102, 10.183, 6.728], [2.8, 1.732, 5.392], [9.939, 0.973, 8.957], [10.133, 7.877, 23.743], [6.546, 2.379, 18.254], [9.898, 2.387, 18.322], [6.632, 2.629, 23.746], [4.705, 0.002, 16.75], [1.386, 3.922, 24.118], [3.133, 1.154, 22.356], [2.798, 2.714, 14.954], [10.131, 9.129, 22.16], [3.133, 2.628, 23.744], [4.907, 0.965, 18.712], [1.384, 6.432, 18.599], [3.454, 7.734, 18.359], [8.456, 6.233, 18.792], [8.383, 1.484, 24.17], [3.133, 6.405, 22.358], [6.634, 6.404, 22.358], [8.381, 9.172, 24.118], [8.383, 5.292, 22.645], [4.862, 2.466, 20.22], [10.134, 6.406, 22.354], [1.382, 1.482, 24.168], [10.111, 8.922, 20.069], [6.641, 5.06, 18.749], [8.126, 0.849, 16.604], [10.134, 3.665, 19.976], [3.133, 7.878, 23.745], [4.882, 1.482, 24.169], [8.495, 5.001, 20.477], [6.632, 10.307, 18.668], [10.132, 1.155, 22.357], [1.318, 10.229, 20.488], [4.253, 4.755, 14.244], [4.883, 6.732, 24.17], [3.071, 9.177, 16.778], [6.632, 9.128, 22.161], [10.132, 3.879, 22.163], [1.44, 7.757, 20.077], [6.646, 8.898, 20.084], [8.341, 1.004, 18.725], [6.634, 7.877, 23.745], [1.45, 5.108, 20.416], [8.417, 10.254, 20.507], [4.878, 3.923, 24.118], [8.379, 3.924, 24.12], [10.057, 7.569, 18.433], [6.633, 1.155, 22.358], [3.395, 2.433, 18.154], [8.385, 6.732, 24.17], [4.883, 0.042, 22.645], [10.232, 5.096, 18.462], [4.851, 10.282, 20.48], [3.132, 3.878, 22.16], [3.113, 3.678, 19.992], [6.609, 3.559, 20.072], [1.381, 0.042, 22.642], [4.952, 7.723, 20.376], [4.882, 5.292, 22.645], [4.882, 9.172, 24.118], [8.381, 0.043, 22.645], [6.632, 3.877, 22.162], [3.158, 5.1, 18.37], [3.175, 8.9, 20.121], [1.381, 9.173, 24.116], [3.143, 10.222, 18.6], [8.312, 2.465, 20.23], [3.133, 9.127, 22.16], [10.133, 2.628, 23.746], [4.894, 6.303, 18.9], [1.382, 5.292, 22.645], [1.381, 6.732, 24.17], [4.774, 5.017, 20.497], [6.532, 7.602, 18.301], [4.799, 2.64, 13.415], [10.128, 8.763, 16.464], [5.283, 6.026, 16.75], [9.928, 10.145, 18.448], [1.406, 2.616, 20.149], [1.575, 0.858, 14.312], [8.32, 7.716, 20.211], [6.408, 10.424, 15.317], [1.29, 1.085, 18.526], [7.914, 3.032, 16.29], [1.488, 4.494, 14.674], [5.856, 2.688, 15.385], [1.499, -0.108, 16.513], [4.344, 3.829, 16.527], [1.535, 8.656, 12.646], [1.578, 7.566, 16.757]]}, "notes_on_the_results": {"known_limit": "Where our DFT code holds a lanthanide's 4f shell in the core, it uses pslibrary's PAW files with an added f projector. That projector was set by agreement with VASP, so a repeat in VASP isn't wholly independent. "}, "run_times": ["melt and quench of 2 cells with the learned potential PET-MAD, 64 runs (161 atoms): 2,015 to 6,331 s each on 4 vCPUs (AMD EPYC, Intel Xeon).", "r²SCAN relaxation in our DFT code, 127 runs (161 atoms): 126 to 974 s each on 16 vCPUs (AMD EPYC, Intel Xeon).", "HSE06 single point in our DFT code, 4 runs (161 atoms): 677 to 1,255 s each on 16 vCPUs (AMD EPYC, Intel Xeon)."]}